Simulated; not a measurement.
{"formula": "Yb2HfH8", "space_group": "Imm2", "property": "refractive index and optical absorption", "method": {"name": "r²SCAN by independent particles, moved to HSE06's gap, without excitons, local fields, phonons or spin–orbit coupling", "program": "dft", "known_error": "We have no test on compounds of ytterbium, and in our tests on 54 other crystals with direct gaps over 1.2 eV, it missed the refractive index measured below the gap by 3% on average."}, "notes": ["The onsets share the error of HSE06's gap. In our tests on two compounds of divalent ytterbium, HSE06's gap without spin–orbit coupling was 0.3 and 0.85 eV narrower than the measured one.", "HSE06 puts ytterbium's filled 4f levels too high, so a gap that starts from them is too narrow, and far too narrow with the coupling.", "Coordinates of k are in the reciprocal axes of the conventional cell.", "The remaining notes are on the crystal's structure and ground state.", "r²SCAN binds trivalent Yb too weakly, by about 0.6 eV for each Yb atom beyond its usual error, and divalent YbCl₂ by 0.4, in our tests against measurement.", "r²SCAN puts ytterbium's filled 4f states too high, so the real gap may be much wider than r²SCAN's.", "With spin–orbit coupling a gap in r²SCAN is usually too narrow, so it needn't be nearer the real one than the gap without."], "caution": "Some of these results are doubtful; see the notes after them.", "structure": {"cell": {"a": 5.056, "b": 10.359, "c": 3.709}, "sites": [["Yb", "4d", 0, 0.325, 0], ["Hf", "2a", 0, 0, 0.1149], ["H", "4c", 0.2545, 0, 0.4999], ["H", "4d", 0, 0.1622, 0.4339], ["H", "8e", 0.241, 0.3603, 0.4937]], "relaxed_in": "r²SCAN", "starting_structure": "a guess, made by putting other elements into another crystal's structure, and relaxing or resizing it with learned potentials"}, "values": {"refractive_index_at_long_wavelengths": 3.24, "electronic_permittivity": 10.5, "refractive_index_at_589_nm": 3.99, "refractive_index_at_589_nm_by_polarisation": {"along a": 4.19, "along b": 3.87, "along c": 3.91}, "birefringence_at_long_wavelengths": 0.277, "birefringence_at_589_nm": 0.319, "abbe_number": null, "onset_of_direct_absorption_at_1_per_μm_eV": 1.49, "onset_above_band_gap_eV": 0.41, "onset_of_direct_absorption_at_10_per_μm_eV": 1.6, "direct_absorption_at_589_nm_per_μm": 54, "efficiency_of_an_ideal_solar_cell_0.5_μm_thick_by_direct_absorption_percent": 20.7}, "ground_state": {"method": "r²SCAN", "program": "dft", "energy_above_hull_meV_per_atom": 0, "magnetic_order": "none"}, "notes_on_the_results": {"notes": ["The shift to HSE06's gap, of 1.17 eV, is probably set by d or f levels. It would then be false for the other transitions, and this spectrum far from the real one.", "Every transition is moved up by 1.17 eV, which makes the least direct gap 1.49 eV, as in HSE06. The band gap in HSE06 is 1.08 eV, and without phonons nothing is absorbed between the two.", "The transition across r²SCAN's least direct gap, at a point near k = (0, 0, 0.54), is weak: its Kane energy 2|p|²/m is 0.02 eV, as a mean over polarisations (0.00 along a, 0.07 along b and 0.00 along c). No transition at that point up to 3.0 eV higher has a mean Kane energy of 1 eV.", "The polarisations' onsets lie close together: their spread, from where one reaches 1 per μm to where all do, is 0.04 eV.", "Up to 8 eV, the mean ε₂, smoothed by 0.1 eV, has peaks of 19 at 2.1 eV, 8.0 at 5.4 eV and 7.2 at 6.9 eV.", "Light of 589 nm lies above the direct gap, so the index there is the real part of a complex one, which we haven't tested and which can change fast with the wavelength. The mean index doesn't rise from 656 nm to 486, where it is 4.48 and 1.56, so it has no Abbe number.", "The mean indices, the absorption, its onsets and the efficiency are from n and k averaged over the three principal polarisations, whose permittivities are the eigenvalues of the complex tensor. The electronic permittivity is the mean of those eigenvalues in the static limit, and so needn't be the mean index squared. At 589 nm the three polarisations have indices of 3.87, 3.91 and 4.19, and coefficients 4πk/λ of 57, 53 and 51 per μm. Where the polarisations differ much, a real film or powder can be far from their mean, depending on its grains' size and orientation.", "Sunlight (AM1.5G) offers 44.6 mA/cm² above the band gap of 1.08 eV, of which a film 500 nm thick on a mirror, with no reflection at its front, absorbs 29.0 by direct transitions. With only the radiative loss of a perfect absorber with that gap, a film's efficiency would be 20.7%. With so indirect a gap a real film also absorbs with a phonon's help, as silicon does, and could be far more efficient. That is as uncertain as the absorption near the edge.", "The shift exceeds the gap that it corrects, so the strength of the absorption near the edge is uncertain. r²SCAN misplaces the f levels of Yb, so the transitions from or to them are unreliable.", "Spin–orbit coupling, which is left out, narrows the least direct gap by 0.48 eV, and may move the onsets by as much. A solar cell's efficiency could be far from this one."]}, "run_times": {"this_property": ["HSE06 single point with band energies (11 atoms, 243 k-points, bands at 7 k-points): 2.8 min on 16 vCPUs (AMD EPYC).", "r²SCAN single point with independent-particle optics (11 atoms, 320 k-points, 160-point k-mesh for the optics, 82 bands, k·p interpolation between the k-points): 36 s on 4 vCPUs (AMD EPYC).", "r²SCAN single point with independent-particle optics (11 atoms, 320 k-points, 1 k-point for the optics, 28 empty bands): 30 s on 4 vCPUs (AMD EPYC).", "Together these used 49 vCPU-minutes."]}}